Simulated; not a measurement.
{"formula": "Ba3Al2", "space_group": "Cmmm", "property": "relaxed structure and formation energy", "method": {"name": "r²SCAN", "program": "dft", "known_error": "On alloys and other crystals with few anions or none in our tests, it missed measured formation enthalpies by 0.05 eV per atom and volumes by 1.5% on average. Its competing phases and elements may have used any of our builds. Put on one zero, their energies agreed within 0.13 meV per atom in nine of ten, but about one magnetic run in fifty ended in another state."}, "notes": ["A learned potential took the relaxation's first steps, and DFT finished it. No distortion of lower symmetry was looked for, except any that an order of spins or orbitals brings, so the crystal may be unstable against one.", "The hull is built from a list of measured and predicted phases of these elements, in the same method. Most of those were relaxed by a learned potential and then loosely by DFT, which in a few left the potential's cell as it was.", "The states at the Fermi level are averaged over about 0.1 eV.", "A label such as Ba1 counts that element's sites, in the structure's order.", "The formation energy is relative to bcc Ba and fcc Al.", "Our list of phases has no other structure of this formula, so none was compared."], "caution": "Some of these results are doubtful; see the notes after them.", "values": {"formation_energy_eV_per_atom": -0.15, "energy_above_hull_meV_per_atom": 60, "cohesive_energy_eV_per_atom": 2.81, "band_gap_eV": 0.0, "states_at_fermi_level_per_eV_per_atom": 0.8, "unenhanced_sommerfeld_coefficient_mJ_per_K2_per_mol_of_atoms": 1.87, "density_g_per_cm3": 3.55, "volume_Å3_per_atom": 43.59, "magnetic_order": "ferromagnetic", "kind_of_order_is_decided_in_this_method": false, "net_moment_μB_per_formula_unit": 0.22, "dimensions_of_bonding": 3, "is_polar": false, "nearest_neighbours_Å": {"Al–Al": 2.66, "Ba–Al": 3.58}, "neighbours": {"Ba1": "2 Al at 3.73 Å (180° apart) and 10 Ba (8 at 4.41 and 2 at 4.68 Å)", "Ba2": "6 Al (2 at 3.58 and 4 at 3.72 Å) and 6 Ba (2 at 4.21 and 4 at 4.41 Å)", "Al": "2 Al at 2.66 Å (123° apart) and 7 Ba (2 at 3.58, 4 at 3.72 and 1 at 3.73 Å)"}, "lowest_mixture_of_other_formulas": [{"formula": "Ba4Al5", "space_group": "P6_3/mmc", "share_of_atoms": 0.72, "formation_energy_eV_per_atom": -0.292, "structure_is_from": "the Materials Project"}, {"formula": "Ba", "share_of_atoms": 0.28}], "energy_above_that_mixture_meV_per_atom": 60}, "structure": {"cell": {"a": 4.683, "b": 17.449, "c": 5.335}, "sites": [["Ba", "2a", 0, 0, 0], ["Ba", "4j", 0, 0.3503, 0.5], ["Al", "4i", 0, 0.2136, 0]], "relaxed_in": "r²SCAN", "before_relaxation": {"source": "a calculated one from the Alexandria database", "space_group": "Cmmm", "cell": {"a": 4.682, "b": 17.108, "c": 5.336}, "sites": [["Ba", "2a", 0, 0, 0], ["Ba", "4j", 0, 0.3517, 0.5], ["Al", "4i", 0, 0.2127, 0]]}}, "notes_on_the_results": {"notes": ["The magnetic order is undecided, since no order with opposed spins was tried. DFT often gives a metal weak moments that the real one lacks, so this one's may not be real."]}, "run_times": {"relaxation_and_ground_state": ["The learned potential PET-MAD, first guess at the structure, which DFT may not use (5 atoms): 16 s on 4 vCPUs (AMD EPYC).", "r²SCAN single point, 4 runs (5 atoms): from 6 s (216 k-points, light settings) to 45 s (216 k-points, spin-polarised, light settings) on 4 vCPUs (AMD EPYC), summing to 96 s.", "r²SCAN relaxation, 3 runs (5 atoms): from 10 s (450 k-points, 7 steps) to 32 s (450 k-points, spin-polarised, 4 steps) on 16 vCPUs (AMD EPYC), summing to 70 s.", "r²SCAN single point with band energies (5 atoms, 450 k-points, bands at 190 k-points, spin-polarised): 25 s on 16 vCPUs (AMD EPYC).", "Together these used 33 vCPU-minutes."]}}